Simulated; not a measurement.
{"formula": "Ta7Fe3B8", "space_group": "P6/mmm", "property": "optical response and colour of a metal", "method": {"name": "r²SCAN", "program": "dft", "known_error": "In our tests on 21 metals, its reflectance near 633 nm missed the measured one by 4 percentage points in the median, but by 19 to 28 in copper, TiN and AuAl₂, and in an earlier test by 38 in VN."}, "notes": ["The spectrum is that of independent particles, without local fields or spin–orbit coupling. The free electrons' damping isn't calculated, but taken as 0.1 eV. The transitions between bands are smeared by 0.1 eV, and their lifetimes, which would smooth peaks and dips, are left out.", "A reflectance is a flat surface's at normal incidence, and the colour is that of its mirror reflection in daylight. They and ε are means over polarisations. The film is free-standing and has that mean ε, and the sunlight is AM1.5G. The sphere is far smaller than the wavelength, and a value for a range is a mean over photon energy.", "These are the figures of the magnetic order that is given, and can change much with that order. The plasma energy and colour can be far off if the moments are false. Its magnetic order, with its orbitals, has less symmetry than the structure, and so adds to any difference between polarisations. Domains, or warmth, would average that part out.", "The lowest plasmon is taken as the first energy at which ε₁ rises through zero with an ε₂ under 2, or under 5 if that zero is sharp. The strongest peak of energy loss can lie far higher. Over 8 eV ε₁ often grazes zero, so the plasmon can be many eV wide, and another zero could have counted. Its energy hasn't been tested against measurement.", "The remaining notes are on the crystal's structure and ground state.", "r²SCAN can give a metal moments that are too large, or that the real one lacks, and can choose the wrong order."], "caution": "The crystal's structure or ground state is in some doubt; see the notes after the results.", "structure": {"cell": {"a": 8.312, "c": 3.272}, "sites": [["Ta", "1a", 0, 0, 0], ["Ta", "6l", 0.2121, 0.4242, 0], ["Fe", "3g", 0.5, 0, 0.5], ["B", "2d", "1/3", "2/3", 0.5], ["B", "6k", 0.2185, 0, 0.5]], "relaxed_in": "r²SCAN", "starting_structure": "a calculated one from the Open Quantum Materials Database"}, "values": {"unscreened_plasma_energy_of_free_electrons_eV": 2.53, "least_unscreened_plasma_energy_over_polarisations_eV": 2.35, "polarisation_of_plasmon_and_onset": "along c", "lowest_plasmon_eV": 22.52, "interband_onset_eV": null, "reflectance_percent": {"450 nm": 48, "550 nm": 49, "633 nm": 53, "650 nm": 54}, "permittivity_at_633_nm": {"ε1": 2.0, "ε2": 21}, "interband_ε2": {"0.5 eV": 62, "0.75 eV": 46, "1 eV": 40, "1.25 eV": 36, "1.5 eV": 31, "2 eV": 20, "3 eV": 17, "5 eV": 11}, "colour_CIELAB": {"L*": 76, "a*": 2, "b*": 2, "C*": 2}, "sunlight_absorbed_by_an_opaque_piece_percent": 44, "daylight_through_a_10_nm_film_percent": 23, "width_of_hyperbolic_range_eV": 0.0, "absorption_of_a_small_sphere_in_water_um2_per_um3": {"400 to 700 nm": 12, "700 to 1350 nm": 4.1}, "mean_interband_ε2_from_800_to_2500_nm": 41}, "ground_state": {"method": "r²SCAN", "program": "dft", "energy_above_hull_meV_per_atom": 0, "magnetic_order": "ferrimagnetic", "kind_of_order_is_decided_in_this_method": false}, "notes_on_the_results": {"notes": ["The free electrons' plasma energy is 2.53 eV (2.5 across c and 2.6 along c). The plasmon is given for light polarised along c, where the crystal conducts best. That polarisation's ε₁ first rises through zero at 0.42 eV, but with an ε₂ of 70 that is too damped to count as a plasmon. The lowest zero that is sharp, or has little loss, is the plasmon at 22.52 eV.", "For light polarised along c, the ε₂ of the transitions between bands is already over 1 at 0.3 eV, the lowest energy that is looked at, so no onset is given. A clear window, in which it stays under 1 just above the plasmon, is looked for only where the plasmon lies under 5 eV.", "At 633 nm, depending on the polarisation, it reflects 55% across c and 48% along c, a contrast of 8 points by the unrounded values.", "The absorption of a small sphere of it in water has no strong, clear peak between 0.5 and 5 eV, but rises to 42 μm² per μm³ by 5 eV. The sphere's plasmon needs ε₁ near −3.5 and a small ε₂.", "From 5.11 eV to 6.11 eV, ε₁ is negative for one polarisation and positive for another, and that is the widest of several such stretches. But to count as hyperbolic it has to be larger in size than ε₂ in both, and no such range is 0.05 eV wide. Within that stretch it comes nearest at 5.40 eV, where ε is 0.18 + 10i across c and −0.26 + 11i along c.", "The remaining notes are on the crystal's structure and ground state.", "The magnetic order is undecided, since most of the net moment is that of Fe spins, alone or in chains or layers, on which the other spins' couplings largely cancel, and no order was obtained that differs only in that these alternate.", "A non-collinear magnetic order, of which none was calculated, is likely to be lower."]}, "run_times": {"this_property": ["r²SCAN single point with independent-particle optics (18 atoms, 468 k-points, 117-point k-mesh for the optics, 199 bands, k·p interpolation between the k-points, spin-polarised): 82 s on 16 vCPUs (AMD EPYC)."]}}